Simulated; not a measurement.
{"formula": "Sb2(SO4)3", "space_group": "P2_1/c", "property": "elastic stiffness", "method": {"name": "r²SCAN, from the stresses under strains of about 1% with the atoms relaxed, at 0 K", "program": "dft", "known_error": "In our tests of r²SCAN on semiconductors and insulators without moments, the bulk modulus was typically 6% from the measured one (167 crystals), and the shear modulus 4%, mostly too high (57)."}, "notes": ["The constants are the independent ones, in Voigt's notation, with x along a and y in the plane of a and b.", "The first three moduli are a polycrystal's, as Hill's means of Reuss's and Voigt's bounds, and they give the sound speeds and the Debye temperature. The hydrostatic bulk modulus is a single crystal's, in the limit of zero pressure. The minimum conductivity is Cahill's estimate of what vibrations alone would carry in the same solid fully disordered, at high temperature, and isn't the crystal's.", "An elastically stable crystal can still have unstable vibrations.", "The values leave out spin–orbit coupling.", "The remaining notes are on the crystal's structure and ground state.", "The gap in r²SCAN is typically 20 to 30% too narrow, by our tests.", "With spin–orbit coupling a gap in r²SCAN is usually too narrow, so it needn't be nearer the real one than the gap without."], "caution": "The crystal's structure or ground state is in some doubt; see the notes after the results.", "structure": {"cell": {"a": 13.169, "b": 4.822, "c": 17.804, "beta": 126.43}, "sites": [["Sb", "4e", 0.1223, 0.1969, 0.4429], ["Sb", "4e", 0.3487, 0.0552, 0.7793], ["S", "4e", 0.1625, 0.6297, 0.6091], ["S", "4e", 0.1779, 0.6759, 0.3306], ["S", "4e", 0.4419, 0.0574, 0.6123], ["O", "4e", 0.0524, 0.5058, 0.5981], ["O", "4e", 0.0948, 0.5537, 0.2387], ["O", "4e", 0.1551, 0.5606, 0.3989], ["O", "4e", 0.1361, 0.5912, 0.0705], ["O", "4e", 0.1702, 0.5248, 0.8338], ["O", "4e", 0.2072, 0.057, 0.0666], ["O", "4e", 0.2712, 0.641, 0.7112], ["O", "4e", 0.3128, 0.5882, 0.3714], ["O", "4e", 0.3184, 0.0663, 0.5193], ["O", "4e", 0.4339, 0.5474, 0.1851], ["O", "4e", 0.4701, 0.1115, 0.3938], ["O", "4e", 0.4849, 0.1422, 0.1313]], "relaxed_in": "r²SCAN", "starting_structure": "a calculated one from the Open Quantum Materials Database"}, "values": {"bulk_modulus_GPa": 26.5, "shear_modulus_GPa": 20.0, "young_modulus_GPa": 48.0, "poisson_ratio": 0.2, "elastically_stable": true, "elastic_constants_GPa": {"C11": 77.9, "C12": -2.7, "C13": 18.1, "C22": 53.2, "C23": 13.6, "C33": 53.6, "C44": 12.4, "C55": 28.0, "C66": 16.5, "C15": -2.9, "C25": -3.1, "C35": 3.9, "C46": 3.1}, "density_g_per_cm3": 3.88, "hydrostatic_bulk_modulus_GPa": 26.1, "bulk_modulus_bounds_GPa": [26.1, 27.0], "shear_modulus_bounds_GPa": [18.3, 21.8], "universal_anisotropy_index": 0.99, "bulk_over_shear_modulus": 1.33, "young_moduli_along_x_y_z_GPa": [69.9, 48.3, 44.5], "linear_compressibilities_along_x_y_z_per_TPa": [11.0, 16.7, 10.6], "longitudinal_sound_speed_km_per_s": 3.7, "transverse_sound_speed_km_per_s": 2.27, "mean_sound_speed_km_per_s": 2.51, "debye_temperature_K": 314, "minimum_lattice_thermal_conductivity_W_per_m_K": 0.81}, "ground_state": {"method": "r²SCAN", "program": "dft", "energy_above_hull_meV_per_atom": 0, "magnetic_order": "none"}, "notes_on_the_results": {"notes": ["The remaining notes are on the crystal's structure and ground state.", "The ground state's band edges weren't searched for again with spin–orbit coupling, so its gap with that may be too wide."]}, "run_times": {"this_property": ["r²SCAN relaxation in a fixed cell for the elastic constants, 9 runs (68 atoms, 24 k-points): from 51 s (6 steps) to 2.3 min (12 steps) on 16 vCPUs, summing to 15 min."]}}